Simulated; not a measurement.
{"formula": "BaPtNpO6", "space_group": "P312", "property": "Bader charges", "method": {"name": "r²SCAN, with Bader's analysis of the density", "program": "our DFT code", "known_error": "In our tests on over 100 crystals, our DFT code's and VASP's mean charges of an element differed by 0.01 e in the median, and by about 0.3 e at most, in perchlorates, where our DFT code's match a calculation with all the electrons."}, "notes": ["A Bader charge is not an oxidation state: in a salt it's usually smaller, and in an alloy it also counts how the atoms share the space.", "Our own script averages the atoms' charges, and gives any maximum of the density on a bond between two like atoms of a non-metal or metalloid to those atoms.", "The values leave out spin–orbit coupling.", "The remaining notes are on the crystal's structure and ground state.", "A partly filled 5f shell has several states in r²SCAN, and a calculation can end in one that is up to 0.1 eV per atom above the lowest, with another gap and another ranking of the magnetic orders.", "The ground state's moments on neptunium are the spins alone, without the orbital moments that spin–orbit coupling brings. The real moments on neptunium, and their order, may be quite different, or they may vanish.", "r²SCAN puts the filled 5f levels of neptunium too high and the empty ones too low, so the real gap may be much wider than r²SCAN's, as it was by 1.5 to 2 eV in our tests of three dioxides.", "With spin–orbit coupling a gap in r²SCAN is usually too narrow, so it needn't be nearer the real one than the gap without.", "r²SCAN can choose the wrong magnetic order, or give one to a crystal that really has none."], "caution": "The crystal's structure or ground state is in some doubt; see the notes after the results.", "values": {"mean_charges_e": {"Ba": 1.7, "Pt": 1.61, "Np": 2.76, "O": -1.01}, "mean_basin_volumes_Å3": {"Ba": 26.5, "Pt": 12.7, "Np": 14.2, "O": 15.4}}, "structure": {"cell": {"a": 5.332, "c": 5.977}, "sites": [["Ba", "1a", 0, 0, 0], ["Pt", "1d", "1/3", "2/3", 0.5], ["Np", "1f", "2/3", "1/3", 0.5], ["O", "6l", 0.0081, 0.3668, 0.691]], "relaxed_in": "r²SCAN", "starting_structure": "a calculated one from the Alexandria database"}, "ground_state": {"method": "r²SCAN", "program": "our DFT code", "energy_above_hull_meV_per_atom": 72, "magnetic_order": "ferromagnetic", "kind_of_order_is_decided_in_this_method": false}, "notes_on_the_results": {"notes": ["The remaining notes are on the crystal's structure and ground state.", "The magnetic order is undecided, since the lowest states are too close to rank with confidence."]}, "run_times": {"this_property": ["Our DFT code, r²SCAN single point with Bader charges (9 atoms, 392 k-points, spin-polarised): 2.1 min on 4 vCPUs (Intel Xeon)."]}}